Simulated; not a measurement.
{"molecule": "BCl", "what": "The cross section and rate for the ionisation of boron monochloride by electrons, with its polarisability, in the gas", "formula": "BCl", "about": "Each species is calculated as one molecule in vacuum, in its lowest form found. Molecules are chosen to fill series, and some have never been made.", "series": ["The ions of MCl, in the gas", "The ions of BX, in the gas", "The ions of BHₙCl, in the gas", "The ions of BMeₙCl, in the gas", "The ions of BEtₙCl, in the gas", "The ions of BFₙCl, in the gas", "The ions of BClₙ, in the gas", "The ions of BClBrₙ, in the gas", "The ions of BClIₙ, in the gas", "The ions of BCl(NH2)ₙ, in the gas", "The ions of BCl(NMe2)ₙ, in the gas", "The ions of BCl(OH)ₙ, in the gas"], "method": {"structure": "The lowest form found of the neutral, a singlet, from starts that the learned potential OrbMol-v2 proposed. It was relaxed in ωB97X-D3(BJ), in PySCF.", "cross_section": "The binary-encounter-Bethe (BEB) model of Kim and Rudd (Phys. Rev. A 50, 3954), a formula with no fitted constant, on the binding and kinetic energies of Hartree–Fock orbitals from PySCF 2.15.1. Those are in def2-TZVP. The level with the largest share (99%) of the orbital that ωB97X-D3(BJ)'s ion lacks is moved to ωB97M-V's vertical ionisation energy, as is any that lies above that, and the others keep Hartree–Fock's energies, which are often too deep. The rates depend strongly on those levels, so they're rougher than the peak. It's the total over all the ions that a collision gives, but leaves out excitation followed by autoionisation. Orbitals of like energies are listed together. Atoms beyond Ne have that basis uncontracted, and SBKJC core potentials, after Huo and Kim (Chem. Phys. Lett. 319, 576). Ionisation from those cores is left out.", "on_G₀W₀'s_levels": "The same sum, on ωB97X-D3(BJ)'s orbitals in that basis, with their binding energies from PySCF's G₀W₀ (density-fitted, by analytic continuation), and with no level moved. Each estimates a band of the photoelectron spectrum, without spin–orbit coupling, though beyond about 20 eV a real band often breaks up into satellites. Levels that DFT puts deeper than 40 eV only keep DFT's energies, and are marked so. A level's make-up is Löwdin's, in the free atoms' orbitals.", "dipole_and_polarisability": "ωB97M-V without its VV10 term, in PySCF, with all electrons in x2c-TZVPPall and diffuse functions. The polarisability is the electronic part alone, from the dipole in small static fields."}, "checks_against_measurements": ["On 13 measured peak cross sections of main-group molecules (etchants, CO2 and halides of Si, Ga, Ge and Sn), BEB on Hartree–Fock's levels is off by a mean of 1.54 Å² (20.6%), and it misses the limits that were set beforehand (20% in values, 50% in their differences, and 85% of those with the right sign). Its mean signed error is -9.8%, and its largest is 3.71 Å². Its differences between related molecules are 38% off, and 10 of the 11 that are clearly not zero have the right sign. On those 13, BEB on G₀W₀'s levels is off by 22.7%, and misses the limits too. On 7 more (alcohols, oxides of nitrogen and C2H2), which are too few to judge, the two are off by 12.5% and 20.6%, or 16.1% and 19.5% with a rough value for SiMe4.", "The rates, and the cross sections away from the peak, aren't checked.", "On 240 measured photoelectron bands up to 20 eV, of 50 small closed-shell molecules with no metal (matched in order), G₀W₀ is off by a mean of 0.24 eV (1.6%) and at most 1.0 eV, which passes the limit of 3% that was set beforehand. On 58 measured first bands of closed shells, many with heavy atoms, G₀W₀ is off by a mean of 0.15 eV (1.3%) and at most 0.5 eV, which passes the limit of 3% that was set beforehand. Radicals' aren't checked.", "On 16 measured polarisabilities (of hydrides, halides, three metallocenes and OsO4), ωB97M-V is off by a mean of 0.31 Å³ (3.6%), which passes the limit of 6% that was set beforehand, as do its trends. Its mean signed error is -2.2%, and its largest is 0.93 Å³. Its differences between related molecules are 11% off, and 23 of the 23 that are clearly not zero have the right sign."], "vertical_ionisation_energy_eV": {"ωB97M-V": 10.15, "PBE0-D3(BJ)": 9.92, "r²SCAN-D4": 9.75, "B2GP-PLYP-D3(BJ)": 9.96, "CCSD(T)": 10.2}, "Hartree–Fock_orbitals_[binding_eV,kinetic_eV,electrons]": [[10.3, 24.4, 2, "moved to the ionisation energy"], [14.3, 22.5, 4], [18.2, 27.0, 2], [31.6, 15.9, 2], [210.0, 297.3, 2]], "BEB_cross_section_Å²": {"12 eV": 0.279, "15 eV": 0.798, "20 eV": 2.01, "30 eV": 3.63, "50 eV": 4.83, "70 eV": 5.01, "100 eV": 4.77, "200 eV": 3.65, "500 eV": 2.08, "1000 eV": 1.25}, "its_peak": {"eV": 68, "Å²": 5.01}, "BEB_rate_coefficient_for_Maxwellian_electrons_m³_per_s": {"kT = 2 eV": {"value": 1.4e-16, "with_the_methods'_highest_and_lowest_ionisation_energies": [1.3e-16, 1.7e-16]}, "kT = 3 eV": {"value": 1.1e-15, "with_the_methods'_highest_and_lowest_ionisation_energies": [1.1e-15, 1.3e-15]}, "kT = 5 eV": {"value": 7.2e-15, "with_the_methods'_highest_and_lowest_ionisation_energies": [7.1e-15, 7.9e-15]}, "kT = 10 eV": {"value": 3.7e-14, "with_the_methods'_highest_and_lowest_ionisation_energies": [3.6e-14, 3.9e-14]}}, "on_G₀W₀'s_levels": {"G₀W₀_levels_[binding_eV,kinetic_eV,electrons,make-up]": [[10.2, 25.5, 2, "59% B 2s, 25% B 2p"], [14.0, 22.7, 4, "89% Cl 3p"], [17.4, 27.6, 2, "68% Cl 3p, 20% B 2s"], [27.2, 16.1, 2, "77% Cl 3s"], [189.4, 296.6, 2, "100% B 1s", "DFT's"]], "BEB_cross_section_Å²": {"12 eV": 0.262, "15 eV": 0.817, "20 eV": 2.08, "30 eV": 3.77, "50 eV": 5.04, "70 eV": 5.21, "100 eV": 4.96, "200 eV": 3.79, "500 eV": 2.16, "1000 eV": 1.29}, "its_peak": {"eV": 67, "Å²": 5.22}, "BEB_rate_coefficient_for_Maxwellian_electrons_m³_per_s": {"kT = 2 eV": 1.4e-16, "kT = 3 eV": 1.1e-15, "kT = 5 eV": 7.4e-15, "kT = 10 eV": 3.8e-14}, "agreement": "Its first level, at 10.20 eV, is 1% above ωB97M-V's vertical ionisation energy. Its peak is 4% above that on Hartree–Fock's levels, and its rate at kT = 3 eV is 1% above theirs."}, "in_ωB97M-V": {"dipole_moment_D": 1.55, "mean_polarisability_Å³": 4.97}, "atoms_in_ωB97X-D3(BJ)_Å": "B 0.000 0.000 0.000; Cl -0.914 0.821 1.198", "run_times": ["ωB97X-D3(BJ) relaxations of a neutral species, with its vibrations, and its single points in four functionals and with spin–orbit coupling, and its ions at that structure, its Hartree–Fock orbitals and its dipole in small fields, in PySCF (2 atoms): 41 s on 4 vCPUs (AMD EPYC).", "ωB97X-D3(BJ) single points of a neutral and its cation, with the neutral's Hartree–Fock orbitals and G0W0 levels, in PySCF (2 atoms): 9 s on 4 vCPUs (AMD EPYC)."]}